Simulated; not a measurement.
{"formula": "Sc3Ni2Zn3", "space_group": "P-62m", "property": "plasma frequency and Fermi velocity", "method": {"name": "r²SCAN", "program": "The DFT code and BoltzTraP2 26.3.1", "known_error": "In our tests on 28 metals, its plasma frequencies missed the measured ones by 13% in the median and were mostly too high, most of all in the magnets Fe and FeSn, at 1.7 and 2.6 times the measured."}, "notes": ["BoltzTraP2 interpolated the bands from 154 irreducible k-points. The sums over the Fermi surface are at 300 K, without spin–orbit coupling. The plasma frequency is Drude's, unscreened. All electrons are taken to have one mean free path λ, which isn't calculated. Correlations that make electrons heavier are left out."], "structure": {"cell": {"a": 6.737, "c": 3.35}, "sites": [["Sc", "3f", 0.4157, 0, 0], ["Ni", "2d", "1/3", "2/3", 0.5], ["Zn", "3g", 0.7686, 0, 0.5]], "relaxed_in": "r²SCAN", "starting_structure": "a calculated one from the Alexandria database"}, "values": {"plasma_frequency_eV": 3.69, "rms_fermi_velocity_1e5_m_per_s": 3.63, "resistivity_times_mean_free_path_1e-16_ohm_m2": 15.0, "lowest_plasma_frequency_eV": 2.86, "highest_plasma_frequency_eV": 4.95, "resistivity_times_mean_free_path_along_best_axis_1e-16_ohm_m2": 9.85, "resistivity_times_mean_free_path_along_worst_axis_1e-16_ohm_m2": 20.2}, "ground_state": {"method": "r²SCAN", "program": "dft", "energy_above_hull_meV_per_atom": 45, "magnetic_order": "none"}, "notes_on_the_results": {"notes": ["The plasma frequency is 2.86 eV in the ab plane and 4.95 along c, with a root mean square of 3.69. On their own k-mesh, these sums have 0.65 states per eV and atom at the Fermi level.", "The resistivity times λ is 20.2 × 10⁻¹⁶ Ω m² in the ab plane and 9.85 along c, with a harmonic mean of 15.0."]}, "run_times": {"this_property": ["r²SCAN single point with band energies, 2 runs (8 atoms, 432 k-points): 20 s (bands at 64 k-points) and 34 s (bands at 154 k-points) on 4 vCPUs (AMD EPYC).", "r²SCAN single point with band energies (8 atoms, 432 k-points, bands at 320 k-points): 18 s on 16 vCPUs (AMD EPYC).", "BoltzTraP2, band interpolation and Boltzmann transport, 2 runs (8 atoms, 7 bands): 6 s (64 irreducible k-points) and 6 s (154 irreducible k-points) on 4 vCPUs (AMD EPYC).", "Together these used 9.2 vCPU-minutes."]}}